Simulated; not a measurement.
{"material": "amorphous Hf₈₀Mg₁₂Sr₈ oxynitride with 6% N", "nominal_atomic_percent": {"Hf": 29.12, "Mg": 4.37, "N": 3.82, "O": 59.79, "Sr": 2.91}, "how_its_cells_were_made": "The learned potential PET-MAD-S 1.6 cooled 6 melts of about 102 atoms (starting temperature 4300 to 4500 K) at 95 to 99 K/ps, with its pressure corrected to DFT's, to 45% of their starting temperature, and then to 300 K in a few ps. VASP, in r²SCAN+rVV10 without spin, then relaxed each glass's atoms and volume at 0 K. Springs kept the hot anions from pairing. So fast a quench leaves more disorder than a real glass has, and the composition may really crystallise or unmix.", "cell": "Number 2 of 6. One cell's values scatter about the glass's.", "atoms_in_the_cell": {"Hf": 29, "Mg": 5, "N": 4, "O": 60, "Sr": 3}, "structure": {"method": "A learned potential's quench, last relaxed in r²SCAN+rVV10 by our DFT code.", "cubic_cell_side_angstrom": 10.817, "positions_angstrom": {"Hf": [[1.04, 2.96, 3.15], [0.44, 8.28, 0.95], [7.68, 0.46, 8.35], [2.86, 10.55, 9.81], [7.82, 0.69, 3.47], [10.31, 8.74, 4.68], [4.98, 2.27, 9.27], [3.83, 3.39, 4.26], [4.22, 8.49, 3.75], [4.46, 5.95, 6.69], [10.74, 0.79, 0.78], [4.67, 0.37, 1.87], [10.76, 5.03, 5.14], [1.91, 0.02, 4.14], [8.93, 6.5, 9.91], [0.09, 5.05, 1.06], [4.93, 0.14, 6.32], [3.87, 8.08, 0.57], [6.34, 8.56, 8.97], [5.79, 5.42, 9.91], [10.48, 9.05, 8.51], [7.0, 8.93, 5.38], [8.5, 3.32, 9.57], [2.35, 8.79, 6.65], [2.73, 2.22, 6.97], [10.04, 1.48, 6.29], [2.48, 2.8, 0.12], [6.08, 3.64, 1.85], [8.39, 6.16, 6.76]], "Mg": [[7.83, 0.77, 0.47], [1.96, 6.63, 3.64], [3.48, 5.33, 1.31], [8.83, 3.45, 3.84], [5.84, 5.99, 3.97]], "N": [[4.01, 1.17, 0.07], [2.24, 9.22, 0.47], [3.72, 10.45, 3.47], [6.64, 9.73, 7.31]], "O": [[9.39, 1.75, 10.43], [5.45, 4.11, 8.39], [5.54, 6.82, 8.31], [0.07, 7.34, 9.67], [9.98, 4.68, 10.08], [4.03, 6.46, 4.8], [4.84, 2.2, 2.7], [2.05, 8.66, 4.6], [1.66, 9.6, 8.41], [9.17, 0.43, 1.97], [0.09, 6.82, 4.37], [1.83, 4.66, 4.33], [2.25, 2.04, 4.6], [3.5, 4.14, 6.37], [1.88, 4.74, 0.04], [7.94, 5.19, 8.54], [2.94, 3.08, 8.91], [6.92, 1.91, 9.92], [4.53, 2.01, 5.63], [10.37, 9.81, 10.55], [2.82, 3.64, 2.28], [1.2, 6.55, 1.71], [8.67, 4.86, 5.19], [5.71, 4.07, 4.08], [5.11, 9.06, 1.72], [3.46, 7.17, 2.4], [8.66, 7.8, 8.35], [1.13, 0.98, 2.52], [8.36, 1.8, 5.07], [0.0, 10.76, 5.16], [4.55, 8.91, 5.86], [2.74, 0.03, 6.15], [8.47, 9.61, 4.04], [10.32, 4.44, 2.89], [9.52, 10.68, 7.65], [4.07, 6.31, 10.5], [3.8, 0.82, 8.16], [6.3, 10.76, 4.76], [2.87, 6.99, 7.35], [6.45, 6.05, 6.0], [6.08, 1.43, 7.59], [7.31, 4.35, 0.12], [6.64, 0.21, 1.88], [8.66, 2.37, 7.75], [10.39, 5.57, 7.01], [0.8, 2.31, 7.16], [5.63, 5.54, 1.97], [6.22, 7.91, 3.83], [8.68, 7.84, 5.7], [4.72, 3.73, 0.14], [0.53, 2.91, 1.11], [9.51, 6.81, 1.01], [7.02, 7.16, 10.45], [1.45, 1.14, 10.25], [0.33, 8.47, 6.64], [7.45, 10.07, 9.96], [7.71, 2.66, 2.52], [10.57, 2.91, 4.79], [0.07, 9.07, 2.71], [4.55, 9.18, 9.7]], "Sr": [[7.52, 8.46, 1.76], [1.46, 5.39, 8.6], [6.7, 3.31, 6.25]]}}, "density": {"method": "The volume that VASP's r²SCAN+rVV10 gave after the learned potential's quench.", "known_error": "It was 4% from the measured density (root mean square) in 45 oxide glasses and dense films.", "g_per_cm3": 8.63}, "thermal_conductivity": {"method": "Calculated by the harmonic theory of Allen and Feldman, in r²SCAN+rVV10 without spin, by our plane-wave PAW DFT code. That relaxed the cell's atoms again at its volume, to 0.003 eV/Å, and found its force constants by perturbation theory, at 500 eV and Γ. They were interpolated to 4×4×4 wavevectors, with the long-ranged forces of the Born charges. A mode's diffusivity sums its couplings to the others by the heat flux, and we gave that sum's delta function a Gaussian's standard deviation of 1.1 meV, which is four spacings of the lower half of the modes. The modes have Bose–Einstein statistics, and the structure is frozen at every temperature. Anharmonicity, the long free paths of sound waves, any electrons' heat and a film's interfaces are left out.", "known_error": "It usually reads low, and it failed its check on films. For about 55 bulk oxide glasses at room temperature, it gave a median 0.8 of the measured value, and 0.65 to 1.1 for eight in ten. About a quarter of those were measured as diffusivities, which we multiplied by our own heat capacities. For 19 oxide and nitride films the median was 0.8 too, but that range was 0.5 to 1.6, and it predicted the changes between one laboratory's films no better than assuming none. In–Zn and In–Ga–Zn oxides read 0.45 to 0.75, and no oxide of Hf or Zr could be checked. Other temperatures are nearly unchecked, and the cold values can be much lower still, as Si₃N₄'s was at 100 K.", "at_300_k_w_per_m_k": 0.822, "along_x_y_and_z_at_300_k_w_per_m_k": [0.822, 0.846, 0.798], "by_temperature_w_per_m_k": {"100 K": 0.409, "150 K": 0.562, "200 K": 0.678, "250 K": 0.762, "300 K": 0.822, "400 K": 0.896, "500 K": 0.937, "600 K": 0.961}}, "dielectric_response": {"method": "Perturbation theory in r²SCAN+rVV10 by our DFT code, on a shifted 2×2×2 mesh, with the ions' part from the harmonic modes at Γ. One soft mode can dominate that part in a cell.", "known_error": "These weren't themselves checked against measurements. In 356 oxide cells both constants were a median 2% above those of a method in VASP, whose static constant erred by about 25% against measured oxides. That one was 1.6 to 1.8 times too high for five of nine films with much La or Zr, and only 0.4 to 0.6 of the four highest measured constants, those of Nb₂O₅, SrTa₂O₆, LaLuO₃ and a bismuth borate.", "electronic_dielectric_constant": 4.33, "static_dielectric_constant": 18.1, "mean_born_charges_e": {"Hf": 4.85, "Mg": 2.13, "N": -3.04, "O": -2.46, "Sr": 2.7}}, "run_times": ["r²SCAN+rVV10 relaxation, perturbation theory with a field and Allen–Feldman sums in our DFT code (101 atoms): 930 s on 16 vCPUs (AMD EPYC)."]}